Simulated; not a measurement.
{"material": "amorphous Al₈₇Y₈Hf₅ oxide", "family": "amorphous high-κ oxides", "design": {"base": "Al", "second": "Y", "second_percent": 8, "third": "Hf", "third_percent": 5, "fourth": null, "fourth_percent": 0, "nitrogen": 0}, "nominal_atomic_percent": {"Al": 34.46, "Hf": 1.98, "O": 60.4, "Y": 3.17}, "method": "One cell of this glass, which learned potentials quenched from the melt and DFT then relaxed. One cell's values scatter about the glass's. Springs kept the hot anions from pairing. So fast a quench leaves more disorder than a real glass has, and the composition may really crystallise or unmix. VASP then calculated the cells in r²SCAN+rVV10 at one k-point, without spin. A cell counts as relaxed if no force is over 0.15 eV/Å. A learned potential proposes how the ions follow a strain or a field, and directions in which it slides are pinned. That can leave one cell's modulus a fifth too high. The moduli are Voigt's averages, an upper bound. Neighbours are counted within 1.32 times the cation's usual distance to its three nearest anions, and their means are over the cations. The mean bond length averages each kind of bond's median. The formation energy is from the elements' crystals and molecules, whose runs had their own cutoff and k-meshes, with no correction. The electrons' responses are plain r²SCAN's. The spectrum is of independent electrons on a finer mesh, with the empty bands raised by HSE06's shift. Tauc's line is fitted where α is 30,000 to 200,000 per cm, and no gap is given where it ends well below the cells' lowest transitions. The index is at 633 nm, from ε∞ in a finite field, with that spectrum's dispersion.", "check_against_measurements": {"summary": "Against measurements on dense films and bulk glasses of oxides and oxynitrides, this method's mean error, and its root-mean-square error in a change, were: density 1% low and 5% (45 cases); Young's modulus 18% low and 21% (29 cases); index 1% high and 3% (34 cases); dielectric constant κ 3% low and 37% (76 cases); Tauc gap 13% low and 23% (31 cases, and 1 with no value). Over amorphous materials of all sorts, they were 1% high and 2% for 50 bond lengths, and 1% high and 13% for 53 coordination numbers. No formation energy or thermal conductivity was compared.", "properties": {"density": {"bar": "met", "least_change_taken_as_resolved": "12%"}, "Young's modulus": {"bar": "missed, with an error in a change of 21% (23% among films), against a bar of 11% and 64% for predicting no change", "least_change_taken_as_resolved": "26%"}, "refractive index": {"bar": "missed, with an error in a change of 4.1% among films, against a bar of 3.5% and 19% for predicting no change", "least_change_taken_as_resolved": "7%"}, "dielectric constant κ": {"bar": "missed, with an error in a change of 37% (45% among films), against a bar of 15% and 90% for predicting no change", "least_change_taken_as_resolved": "57%"}, "Tauc gap": {"bar": "missed, with an error in a change of 23%, against a bar of 9% and 39% for predicting no change", "least_change_taken_as_resolved": "26%"}, "mean bond length": {"bar": "missed, with an error in a change of 2.7% among films, against a bar of 2% and 22% for predicting no change", "least_change_taken_as_resolved": "4%"}, "mean coordination number": {"bar": "missed, with an error in a change of 13% (15% among films), against a bar of 10% and 69% for predicting no change", "least_change_taken_as_resolved": "17%"}}}, "atoms_in_the_cell": {"Al": 35, "Hf": 2, "O": 61, "Y": 3}, "density_g_per_cm3": 3.815, "youngs_modulus_gpa": 172.528, "mean_coordination": 4.95, "mean_bond_length_angstrom": 1.892, "formation_energy_ev_per_atom": -3.328, "bulk_modulus_gpa": 137.287, "shear_modulus_gpa": 66.843, "failures": [], "structure_from_the_learned_potential": {"cubic_cell_side_angstrom": 10.351, "positions_angstrom": {"Al": [[8.224, 8.15, 9.376], [7.329, 0.462, 0.171], [6.865, 5.756, 5.246], [0.286, 6.561, 6.646], [4.981, 1.241, 3.949], [7.86, 2.533, 8.849], [3.729, 3.084, 9.682], [1.067, 8.307, 9.852], [2.498, 0.206, 3.916], [5.974, 8.855, 1.413], [5.578, 9.003, 7.532], [6.9, 5.455, 0.001], [4.992, 5.007, 7.86], [0.926, 2.254, 9.184], [9.616, 6.413, 1.07], [7.971, 8.578, 6.214], [0.288, 3.458, 1.647], [9.59, 10.316, 8.12], [9.88, 4.087, 4.808], [7.693, 0.339, 3.079], [8.051, 4.829, 3.031], [2.132, 0.249, 7.068], [6.161, 2.83, 1.38], [5.167, 6.059, 2.623], [9.388, 4.711, 9.168], [1.904, 3.009, 6.452], [5.493, 8.669, 4.664], [2.94, 3.464, 3.692], [4.487, 7.057, 0.015], [4.945, 1.841, 7.187], [3.059, 7.845, 2.516], [1.965, 5.311, 8.72], [3.226, 4.562, 1.447], [7.16, 1.1, 5.984], [3.151, 7.694, 7.724]], "Hf": [[3.754, 10.096, 9.839], [10.088, 0.769, 4.854]], "O": [[4.634, 8.199, 8.974], [6.208, 1.712, 2.763], [4.127, 4.634, 3.121], [7.445, 8.969, 0.318], [2.726, 4.007, 5.31], [6.935, 7.517, 5.21], [7.634, 4.417, 9.032], [3.079, 1.674, 6.696], [7.278, 8.324, 7.902], [5.537, 1.802, 5.494], [4.978, 0.268, 8.091], [3.381, 5.746, 7.638], [6.501, 5.512, 3.556], [8.121, 1.343, 4.523], [2.871, 1.592, 9.579], [9.471, 7.672, 6.01], [8.915, 10.24, 6.496], [8.408, 0.672, 9.123], [0.303, 2.691, 5.619], [2.045, 6.763, 3.508], [6.964, 2.078, 7.405], [1.682, 3.566, 8.086], [3.375, 1.806, 3.566], [1.812, 9.738, 0.143], [9.536, 3.69, 3.045], [8.238, 4.664, 4.981], [1.837, 7.35, 6.511], [4.524, 3.335, 0.901], [0.244, 7.824, 1.014], [4.688, 3.298, 8.224], [6.864, 2.189, 10.282], [0.525, 2.084, 0.581], [10.148, 4.809, 0.504], [4.481, 8.084, 6.395], [2.607, 9.355, 8.123], [7.15, 4.36, 1.452], [1.853, 3.87, 2.35], [1.968, 9.228, 2.868], [9.624, 3.003, 8.783], [3.613, 6.278, 1.391], [1.519, 10.227, 5.463], [5.541, 0.086, 0.521], [9.051, 6.298, 2.691], [4.242, 9.993, 4.268], [5.592, 5.283, 6.286], [4.1, 8.591, 1.128], [0.423, 5.502, 5.258], [8.447, 0.675, 1.561], [8.407, 6.518, 10.081], [9.39, 9.626, 3.614], [4.545, 7.42, 3.63], [6.495, 9.337, 3.078], [0.174, 5.729, 8.218], [6.491, 9.752, 5.961], [2.215, 7.063, 9.337], [9.893, 8.72, 8.902], [6.024, 6.907, 1.178], [5.347, 5.685, 9.474], [0.925, 1.208, 3.33], [0.716, 0.897, 7.978], [2.64, 4.436, 10.118]], "Y": [[0.103, 7.572, 3.887], [0.283, 0.033, 1.627], [3.284, 6.165, 5.243]]}}, "structure_relaxed_by_dft": {"cubic_cell_side_angstrom": 10.345, "positions_angstrom": {"Al": [[8.228, 8.144, 9.372], [7.332, 0.462, 0.172], [6.861, 5.752, 5.239], [0.283, 6.563, 6.651], [4.977, 1.231, 3.933], [7.859, 2.534, 8.839], [3.731, 3.084, 9.68], [1.079, 8.302, 9.838], [2.492, 0.205, 3.917], [5.975, 8.838, 1.408], [5.579, 9.007, 7.527], [6.887, 5.456, 0.003], [4.991, 5.005, 7.85], [0.928, 2.259, 9.181], [9.611, 6.408, 1.073], [7.965, 8.576, 6.209], [0.286, 3.45, 1.651], [9.594, 10.31, 8.111], [9.873, 4.086, 4.808], [7.714, 0.31, 3.084], [8.043, 4.824, 3.031], [2.129, 0.244, 7.065], [6.165, 2.827, 1.381], [5.161, 6.061, 2.619], [9.38, 4.716, 9.175], [1.897, 3.006, 6.453], [5.48, 8.658, 4.67], [2.937, 3.456, 3.69], [4.458, 7.051, 0.001], [4.933, 1.842, 7.18], [3.054, 7.839, 2.512], [1.97, 5.308, 8.719], [3.224, 4.562, 1.45], [7.146, 1.112, 5.973], [3.158, 7.692, 7.71]], "Hf": [[3.753, 10.09, 9.838], [10.081, 0.774, 4.855]], "O": [[4.638, 8.199, 8.963], [6.198, 1.711, 2.754], [4.12, 4.633, 3.12], [7.456, 8.959, 0.327], [2.719, 3.998, 5.306], [6.927, 7.514, 5.206], [7.624, 4.418, 9.024], [3.073, 1.671, 6.695], [7.275, 8.322, 7.902], [5.521, 1.792, 5.484], [4.97, 0.27, 8.083], [3.38, 5.746, 7.629], [6.495, 5.512, 3.55], [8.115, 1.344, 4.519], [2.873, 1.594, 9.581], [9.46, 7.668, 6.01], [8.92, 10.225, 6.49], [8.409, 0.67, 9.115], [0.292, 2.687, 5.627], [2.035, 6.749, 3.493], [6.958, 2.079, 7.399], [1.682, 3.57, 8.084], [3.369, 1.797, 3.553], [1.819, 9.73, 0.146], [9.53, 3.684, 3.048], [8.233, 4.661, 4.978], [1.834, 7.351, 6.507], [4.533, 3.348, 0.897], [0.247, 7.817, 1.002], [4.677, 3.299, 8.216], [6.867, 2.189, 10.274], [0.531, 2.081, 0.58], [10.142, 4.804, 0.512], [4.483, 8.091, 6.388], [2.597, 9.342, 8.122], [7.151, 4.359, 1.448], [1.853, 3.861, 2.347], [1.962, 9.22, 2.874], [9.619, 3.007, 8.788], [3.614, 6.275, 1.394], [1.51, 10.216, 5.462], [5.546, 0.078, 0.508], [9.037, 6.296, 2.69], [4.233, 9.983, 4.269], [5.584, 5.286, 6.277], [4.092, 8.586, 1.126], [0.424, 5.494, 5.271], [8.445, 0.677, 1.561], [8.404, 6.51, 10.074], [9.371, 9.625, 3.609], [4.537, 7.42, 3.626], [6.487, 9.328, 3.08], [0.182, 5.736, 8.23], [6.492, 9.751, 5.956], [2.244, 7.06, 9.344], [9.894, 8.716, 8.897], [6.017, 6.9, 1.169], [5.34, 5.686, 9.463], [0.92, 1.209, 3.328], [0.722, 0.9, 7.979], [2.636, 4.433, 10.117]], "Y": [[0.103, 7.577, 3.886], [0.285, 0.031, 1.616], [3.276, 6.156, 5.233]]}}, "run_times": ["melt and quench on the learned potential PET-MAD-S 1.6 (with VASP's single points, to correct its pressure), 6 runs (101 atoms): 5,265 to 5,529 s each on 4 vCPUs (AMD EPYC).", "r²SCAN+rVV10 relaxation in VASP, 6 runs (101 atoms): 196 to 526 s each on 16 vCPUs (AMD EPYC, Intel Xeon).", "r²SCAN response to a field in VASP, 4 runs (101 atoms): 630 to 1,263 s each on 16 vCPUs (AMD EPYC, Intel Xeon).", "r²SCAN+rVV10 force constants in VASP, 4 runs (101 atoms): 474 to 928 s each on 16 vCPUs (AMD EPYC, Intel Xeon).", "r²SCAN+rVV10 elastic constants in VASP, 6 runs (101 atoms): 639 to 955 s each on 16 vCPUs (AMD EPYC).", "HSE06 levels in VASP, 4 runs (101 atoms): 120 to 206 s each on 16 vCPUs (AMD EPYC, Intel Xeon).", "r²SCAN optical spectrum in VASP, 4 runs (101 atoms): 358 to 676 s each on 16 vCPUs (AMD EPYC, Intel Xeon)."]}